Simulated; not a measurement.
{"formula": "Sb2Te3", "space_group": "R-3m", "property": "point defect", "of": {"defect": "interstitial Mo"}, "method": {"name": "r²SCAN+rVV10 supercell at one k-point, searched from several starting structures in PBEsol, corrected for its size, and set against HSE06's band edges, with the energies of the states that are stable or nearly so from a larger supercell of 95 atoms", "program": "VASP 6.6.1, with our DFT code for the band edges and the permittivity, and pydefect 0.10.1 for the correction", "known_error": "Twenty-nine levels of Ti to Cu, nearly all in tetrahedral semiconductors, were 0.2 eV from measured ones on average, but both in gaps of over 3.5 eV were 0.8 too high; formation energies were 0.5 eV off for Schottky and Frenkel pairs, nearly all in halides, and a like calculation of neutral oxygen vacancies was 0.8 eV off; those tests had no larger supercell and no 4d or 5d guest. This method failed a later check on impurities in Ge, which was that check's only host with a gap under 1 eV. It missed 7 of 21 measured levels, and we allowed at most a fifth. With each missed one put at a band edge, it was off by 24% of the gap on average, and a guess of mid-gap by 23%. That leaves out 9 more, which it hadn't settled or hadn't been run for."}, "notes": ["Each charge's spin was chosen at a k-point that splits degenerate levels, and in PBEsol unless another came close there, so a higher one may be the true one. Only its likeliest places were calculated, so a lower one may have been missed. Only the nearest neighbours are listed, so longer bonds may be left out.", "The remaining notes are on the crystal's structure and ground state.", "The ground state's two gaps alone don't show whether spin–orbit coupling has inverted the bands.", "Without spin–orbit coupling, a narrow gap in r²SCAN+rVV10 of a compound of Sb, Te, Hg or Tl can be too wide as well as too narrow.", "With spin–orbit coupling a gap in r²SCAN+rVV10 is usually too narrow, unless the bands are inverted, so it needn't be nearer the real one than the gap without."], "caution": "Some of these results are doubtful; see the notes after them.", "values": {"host_band_gap_eV": 0.43, "stable_charges": null, "transition_levels": [{"charges": "+2/0", "above_valence_band_eV": 0.31, "below_conduction_band_eV": 0.12}], "formation_energy_with_fermi_level_at_valence_band_top_eV": {"+2": 2.0, "+1": 2.34, "0": 2.63}, "formation_energy_with_fermi_level_in_mid_gap_eV": null, "growth_for_these_energies": {"favours_the_defect": "most", "chemical_potentials_from_elements_at_0_K_eV": {"Mo": -0.47}, "in_equilibrium_with": ["elemental Sb", "solid MoTe₂ from the Materials Project"]}, "unpaired_electrons": {"+2": 2, "0": null}}, "structure": {"cell": {"a": 4.284, "c": 30.999}, "sites": [["Sb", "6c", 0, 0, 0.3971], ["Te", "3a", 0, 0, 0], ["Te", "6c", 0, 0, 0.2148]], "relaxed_in": "r²SCAN+rVV10", "starting_structure": "a measured one from the Crystallography Open Database"}, "ground_state": {"method": "r²SCAN+rVV10", "program": "our DFT code", "energy_above_hull_meV_per_atom": 0, "magnetic_order": "none"}, "notes_on_the_results": {"notes": ["Charges from +4 to 0 were calculated, in a supercell of 50 atoms whose images lie 11.3 Å apart. There, at one mean-value k-point, away from Γ, VASP relaxed 25 defect structures with PBEsol, and then, with r²SCAN+rVV10, the best at each charge that the defect held. A relaxation stops, often at its first step in the second functional, once it is predicted to gain under 4 meV more in the first or 8 meV in the second, and that gain is counted. One that runs out of steps may have up to 50 meV left. The size correction (after Kumagai and Oba) uses a static permittivity of 26 to over 200 by axis, from our DFT code's perturbation theory with r²SCAN. That functional gives this crystal a direct gap of only 0.31 eV, so the permittivity is a rough one, from a coarse k-mesh that avoids the points of high symmetry.", "Aligned by the mean electrostatic potential, HSE06's valence-band top lies 0.12 eV below r²SCAN+rVV10's, and its conduction-band bottom 0.04 eV above r²SCAN+rVV10's, whose gap is 0.28 eV with the supercell's settings. These values leave out spin–orbit coupling, which narrows the ground state's gap by 0.20 eV. Unless it is said below, a deep level stays put while those edges move, so its depth changes by that edge's shift.", "With r²SCAN+rVV10, VASP also relaxed the states that are stable or nearly so in a larger supercell, of 95 atoms whose images lie 14.9 Å apart, and corrected them likewise. That changed their energies by −0.17 eV at +2, +0.04 eV at +1 and +0.11 eV at 0. The results include those changes, while the structures and the energy of any state that wasn't run there are the first cell's. Counting from the valence-band top, the first cell alone gave (+2/+1) at 0.13 eV; (+1/0) at 0.22 eV. A still larger cell might move (+2/0) by up to as much again, either way.", "Not every state passed its checks in the larger supercell: at a charge of +3, the spin lay on other atoms there, or was shared otherwise among them. So that cell gives no settled energy at a charge of +3. Any figure for that charge is only rough, and takes its change from the nearest states that passed, as −0.17 eV at +3. That leaves the list of stable charges and the formation energy in mid-gap unsettled.", "The level (+2/0) takes more than one electron at once, but there the charge +1 lies 0.02 eV higher, so near that a negative U isn't shown.", "At a charge of +2, with two unpaired electrons and 83% of the atoms' spin on one Mo, it has 1 Sb at 2.77 Å and 6 Te at 2.81 to 2.99 Å. At a charge of 0, it has 4 Te at 2.49 to 2.92 Å and 3 Sb at 2.71 to 2.74 Å.", "From its element at 0 K, whatever else that would form, it costs 0.47 eV less.", "Where Mo has a partly filled d or f shell, its levels are less sure, since r²SCAN misplaces such a shell. The spin isn't settled, since in the first supercell, with two unpaired electrons the charge of 0 lies only about 0.05 eV higher than with none. No run was made at a negative charge, since the search stops where PBEsol shows no level of the defect's own for more electrons, so such a state isn't ruled out.", "This method gives each carrier all of its band edge's move from r²SCAN to HSE06, or none of it, though a carrier may really take a part. Carriers in a wide orbital are given all of it, which raises the calculated state by 0.2 eV at a charge of +4 and 0.1 eV at +3, and may be too much. So the energy at a charge of +4 turns on that, and isn't settled.", "These numbers aren't settled, and are only for information. The charges that came out stable are +2 and 0. With the Fermi level at the valence-band top, the formation energy came out at 2.56 eV at a charge of +4 and 2.25 eV at +3. In mid-gap the formation energy came out at 2.43 eV.", "The remaining notes are on the crystal's structure and ground state.", "Learned potentials relaxed some other structures of this formula and put them higher, and DFT didn't calculate them, so one may still be lower."]}, "run_times": {"this_property": ["Our DFT code, r²SCAN single point, 2 runs (5 atoms): 3 s (64 k-points) and 5 s (338 k-points) on 4 vCPUs (AMD EPYC 9R45).", "Our DFT code, r²SCAN single point with band energies (5 atoms, 169 k-points, bands at 88 k-points): 3 s on 16 vCPUs (Intel Xeon).", "Our DFT code, r²SCAN single point with band energies, 4 runs (5 atoms): from 3 s (121 k-points, bands at 4 k-points) to 5 s (169 k-points, bands at 23 k-points) on 4 vCPUs, summing to 16 s.", "Our DFT code, HSE06 single point with band energies (5 atoms, 100 k-points, bands at 8 k-points): 64 s on 16 vCPUs (AMD EPYC).", "Our DFT code, r²SCAN DFPT permittivity and Born charges with their ground state (5 atoms, 50 k-points): 73 s on 4 vCPUs (AMD EPYC).", "Our DFT code, r²SCAN DFPT Γ-point phonons with their ground state (5 atoms, 50 k-points): 2.5 min on 4 vCPUs (AMD EPYC).", "pydefect, finite-size charge corrections, 30 runs: 2 to 4 s each on 4 vCPUs (AMD EPYC), summing to 68 s.", "Its runs, timed or not, include those on the perfect crystal, and any on an element, but not those behind its hull of competing phases."]}}